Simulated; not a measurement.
{"formula": "La3Ga5O12", "space_group": "Ia-3d", "property": "band gap under pressure", "method": {"name": "r²SCAN, from cells of slightly less and more volume with the shape and atoms relaxed, at 0 K", "program": "dft", "known_error": "In our tests of r²SCAN on nine mostly stiff crystals without moments, the gap's dE/d ln V was on average 1.0 eV from the measured one and its dE/dP 7 meV per GPa, though a soft crystal's error per GPa can be many times that."}, "notes": ["The remaining notes are on the crystal's structure and ground state.", "The gap in r²SCAN is typically 20 to 30% too narrow, by our tests."], "structure": {"cell": {"a": 12.662}, "sites": [["La", "24c", 0.125, 0, 0.25], ["Ga", "16a", 0, 0, 0], ["Ga", "24d", 0.375, 0, 0.25], ["O", "96h", 0.0314, 0.0498, 0.6478]], "relaxed_in": "r²SCAN", "starting_structure": "a calculated one from the Materials Project"}, "values": {"gap_slope_with_pressure_meV_per_GPa": 36.4, "gap_slope_with_log_volume_eV": -5.86, "least_direct_gap_slope_with_log_volume_eV": -5.86, "hydrostatic_bulk_modulus_GPa": 161}, "ground_state": {"method": "r²SCAN", "program": "dft", "energy_above_hull_meV_per_atom": 0, "band_gap_eV": 3.66, "magnetic_order": "none"}, "notes_on_the_results": {"notes": ["With 2% less and more volume (steps of 0.02 in ln V), and the shape and atoms relaxed, the pressure changes by +3.37 and −3.07 GPa, which is a bulk modulus of 161 GPa.", "The r²SCAN gap changes by +116 meV when squeezed and by −118 meV when stretched, so dE/d ln V is −5.86 eV and dE/dP is 36.4 meV per GPa.", "The gap stays direct, so the least direct gap has nearly the same slope."]}, "run_times": {"this_property": ["r²SCAN relaxation in a fixed cell, 3 runs (80 atoms, 4×4×4 k-mesh): from 31 s (1 step) to 53 s (4 steps) on 16 vCPUs (AMD EPYC), summing to 1.9 min.", "r²SCAN single point with band energies, 3 runs (80 atoms, bands at 16 k-points): from 29 s (2×2×2 k-mesh) to 32 s (3×3×3 k-mesh) on 16 vCPUs (AMD EPYC), summing to 91 s.", "Together these used 55 vCPU-minutes."]}}